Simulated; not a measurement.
{"formula": "AgBiMnCl6", "space_group": "P-31c", "property": "band gap", "method": {"name": "HSE06, without phonons or spin–orbit coupling, but for the values that name the coupling", "program": "dft", "known_error": "In our tests on 44 magnetic insulators of 3d metals, HSE06 missed the measured gap, mostly an edge of absorption, by 0.7 eV on average, and was usually too wide."}, "notes": ["HSE06's band edges were sought on its k-mesh, at points where the ground state's bands lie at or near their edges, and where its own levels pointed to a narrower gap. So a place that symmetry doesn't fix is usually taken from those bands, and is only rough.", "Excitations within a partly filled d shell can absorb light far below this gap.", "That is with the moments along c, and is only an estimate, since a magnet's band edges may be other states in the two methods.", "Coordinates of k are in the reciprocal axes of the conventional cell.", "The remaining notes are on the crystal's structure and ground state.", "r²SCAN+U+rVV10 can choose the wrong magnetic order, or give one to a crystal that really has none."], "structure": {"cell": {"a": 6.663, "c": 11.822}, "sites": [["Ag", "2b", 0, 0, 0], ["Bi", "2c", "1/3", "2/3", 0.25], ["Mn", "2d", "2/3", "1/3", 0.25], ["Cl", "12i", 0.0208, 0.3558, 0.6259]], "relaxed_in": "r²SCAN+U+rVV10 (U = 1.7 eV on Mn)", "starting_structure": "a calculated one from the Alexandria database"}, "values": {"band_gap_eV": 4.03, "gap_type": "indirect", "valence_top_at": "near k = (0.33, 0.33, 0.08)", "conduction_bottom_at": "Γ", "least_direct_gap_eV": 4.09, "least_direct_gap_at": "near k = (0, 0, 0.17)", "band_gap_with_spin_orbit_eV": 3.28, "sizes_of_the_largest_moments_within_atomic_spheres_μB": {"Mn": 4.5}}, "ground_state": {"method": "r²SCAN+U+rVV10", "program": "dft", "energy_above_hull_meV_per_atom": 11, "band_gap_eV": 3.19, "band_gap_with_spin_orbit_eV": 2.44, "magnetic_order": "antiferromagnetic"}, "notes_on_the_results": {"notes": ["The gap with spin–orbit coupling is HSE06's, less the 0.75 eV that the coupling takes from the gap in r²SCAN+U+rVV10 on this structure."]}, "run_times": {"this_property": ["HSE06 single point with band energies (18 atoms, 18 k-points, bands at 7 k-points, spin-polarised): 97 s on 16 vCPUs (Intel Xeon)."]}}